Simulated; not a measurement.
{"formula": "K2Mo4O13", "space_group": "P-1", "property": "elastic stiffness", "method": {"name": "r²SCAN, from the stresses under strains of about 1% with the atoms relaxed, at 0 K", "program": "dft", "known_error": "In our tests of r²SCAN on semiconductors and insulators without moments, the bulk modulus was typically 6% from the measured one (167 crystals), and the shear modulus 4%, mostly too high (57)."}, "notes": ["The constants are the independent ones, in Voigt's notation, with x along a and y in the plane of a and b.", "The first three moduli are a polycrystal's, as Hill's means of Reuss's and Voigt's bounds, and they give the sound speeds and the Debye temperature. The hydrostatic bulk modulus is a single crystal's, in the limit of zero pressure. The minimum conductivity is Cahill's estimate of what vibrations alone would carry in the same solid fully disordered, at high temperature, and isn't the crystal's.", "An elastically stable crystal can still have unstable vibrations.", "The remaining notes are on the crystal's structure and ground state.", "A real form can lie above another if it is made at high pressure or temperature. DFT can also misrank two forms, as r²SCAN puts rutile above anatase, and hcp Co above bcc.", "In a wide-gap oxide of Ti, V, Nb, Ta, Mo or W, the gap in r²SCAN is typically 0 to 15% below the measured edge of absorption, by our tests."], "structure": {"cell": {"a": 8.047, "b": 8.357, "c": 10.098, "alpha": 107.21, "beta": 103.46, "gamma": 109.44}, "sites": [["K", "2i", 0.1902, 0.2394, 0.3116], ["K", "2i", 0.2438, 0.7845, 0.4326], ["Mo", "2i", 0.2761, 0.6058, 0.727], ["Mo", "2i", 0.2733, 0.2008, 0.707], ["Mo", "2i", 0.3125, 0.5048, 0.0501], ["Mo", "2i", 0.3281, 0.9084, 0.0614], ["O", "2i", 0.0875, 0.6445, 0.6546], ["O", "2i", 0.0965, 0.9833, 0.6436], ["O", "2i", 0.1405, 0.3463, 0.6622], ["O", "2i", 0.1536, 0.941, 0.9589], ["O", "2i", 0.1803, 0.2837, 0.9075], ["O", "2i", 0.2122, 0.6355, 0.9439], ["O", "2i", 0.2153, 0.511, 0.1836], ["O", "2i", 0.2957, 0.9435, 0.2279], ["O", "2i", 0.3677, 0.1869, 0.5692], ["O", "2i", 0.3972, 0.6178, 0.6083], ["O", "2i", 0.4507, 0.8631, 0.8811], ["O", "2i", 0.4641, 0.515, 0.8643], ["O", "2i", 0.4754, 0.2143, 0.8546]], "relaxed_in": "r²SCAN", "starting_structure": "a measured one from the Crystallography Open Database"}, "values": {"bulk_modulus_GPa": 29.9, "shear_modulus_GPa": 14.2, "young_modulus_GPa": 36.9, "poisson_ratio": 0.29, "elastically_stable": true, "elastic_constants_GPa": {"C11": 39.9, "C12": 21.7, "C13": 15.0, "C22": 67.0, "C23": 24.7, "C33": 57.5, "C44": 17.0, "C55": 12.4, "C66": 15.3, "C14": 2.5, "C15": 1.9, "C16": -3.5, "C24": -5.4, "C25": -1.6, "C26": -11.4, "C34": 1.6, "C35": -1.7, "C36": -3.1, "C45": -3.9, "C46": -4.1, "C56": 3.0}, "density_g_per_cm3": 3.91, "hydrostatic_bulk_modulus_GPa": 27.9, "bulk_modulus_bounds_GPa": [27.9, 31.9], "shear_modulus_bounds_GPa": [12.7, 15.8], "universal_anisotropy_index": 1.4, "bulk_over_shear_modulus": 2.1, "young_moduli_along_x_y_z_GPa": [29.9, 38.8, 46.0], "linear_compressibilities_along_x_y_z_per_TPa": [18.5, 7.44, 9.93], "longitudinal_sound_speed_km_per_s": 3.54, "transverse_sound_speed_km_per_s": 1.91, "mean_sound_speed_km_per_s": 2.13, "debye_temperature_K": 257, "minimum_lattice_thermal_conductivity_W_per_m_K": 0.67}, "ground_state": {"method": "r²SCAN", "program": "dft", "energy_above_hull_meV_per_atom": 15, "magnetic_order": "none"}, "notes_on_the_results": {"notes": ["The remaining notes are on the crystal's structure and ground state.", "The crystal lies 15 meV per atom above another structure of this formula, one from the Materials Project in space group Pbca."]}, "run_times": {"this_property": ["r²SCAN relaxation in a fixed cell for the elastic constants, 13 runs (38 atoms, 36 k-points): from 38 s to 2.0 min (both of those: 8 steps) on 16 vCPUs, summing to 16 min."]}}